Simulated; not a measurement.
{"formula": "C7H12N4O5", "space_group": "P2_1", "property": "spin–orbit splittings at the band edges", "method": {"name": "r²SCAN with spin–orbit coupling", "program": "dft", "known_error": "In our tests on 11 semiconductors with no atom heavier than tellurium, r²SCAN's split-off energies were typically 5% under the measured ones (in Carrier and Wei, arXiv:cond-mat/0403409), while its gaps are usually too narrow, and its spin splittings have had only one test against measurement (Sakano et al., arXiv:1205.3005)."}, "notes": ["The bands, and so the gap, were made self-consistent with spin–orbit coupling, with no atom moved.", "Coordinates of k are in the reciprocal axes of the conventional cell.", "The remaining notes are on the crystal's structure and ground state.", "In a crystal of molecules, the gap in r²SCAN+rVV10 was typically 35 to 45% narrower than by G₀W₀ in our tests."], "values": {"r²SCAN_gap_without_the_coupling_eV": 4.14, "r²SCAN_gap_with_the_coupling_eV": 4.14, "valence_top_at": "zone-boundary point k = (0.5, 0, −0.5)", "conduction_bottom_at": "zone-boundary point k = (0.5, 0, −0.5)", "valence_spin_splitting_meV": 0, "valence_spin_splitting_coefficient_α_eV_Å": "under 0.05", "conduction_spin_splitting_meV": 0, "conduction_spin_splitting_coefficient_α_eV_Å": "under 0.05"}, "structure": {"cell": {"a": 7.041, "b": 6.087, "c": 11.205, "beta": 105.65}, "sites": [["C", "2a", 0.0397, 0, 0.0973], ["C", "2a", 0.1273, 0.4703, 0.5056], ["C", "2a", 0.1289, 0.3953, 0.8641], ["C", "2a", 0.2323, 0.8682, 0.1314], ["C", "2a", 0.2774, 0.2153, 0.235], ["C", "2a", 0.2942, 0.3223, 0.3607], ["C", "2a", 0.3473, 0.9729, 0.2535], ["H", "2a", -0.0045, 0.0323, -0.0022], ["H", "2a", 0.0246, -0.0025, 0.4927], ["H", "2a", -0.0001, 0.3615, 0.3193], ["H", "2a", 0.081, 0.354, 0.7655], ["H", "2a", 0.1743, 0.2447, 0.9174], ["H", "2a", 0.1957, 0.3546, 0.5793], ["H", "2a", 0.2094, 0.6245, 0.522], ["H", "2a", 0.2063, 0.6954, 0.1485], ["H", "2a", 0.3076, 0.7619, -0.0167], ["H", "2a", 0.3911, 0.8792, 0.426], ["H", "2a", 0.4153, 0.4698, 0.9149], ["H", "2a", 0.5068, 0.96, 0.2679], ["O", "2a", 0.0842, 0.2099, 0.1613], ["O", "2a", 0.2831, 0.8764, 0.3493], ["O", "2a", 0.2887, 0.5477, 0.8867], ["O", "2a", 0.3391, 0.8882, 0.0412], ["O", "2a", 0.4614, 0.343, 0.4313], ["N", "2a", 0.1281, 0.379, 0.3863], ["N", "2a", 0.2978, 0.9983, 0.7382], ["N", "2a", 0.3934, 0.3436, 0.165], ["N", "2a", 0.447, 0.9182, 0.778]], "relaxed_in": "r²SCAN+rVV10", "starting_structure": "a measured one from the Crystallography Open Database"}, "ground_state": {"method": "r²SCAN+rVV10", "program": "dft", "energy_above_hull_meV_per_atom": 299, "magnetic_order": "none"}, "notes_on_the_results": {"notes": ["Without the coupling, the valence edge at the zone-boundary point k = (0.5, 0, −0.5) has three levels within 182 meV. With it, the second pair of levels there lies 119 meV lower than the first, and the third 182 meV lower. The closest fit to one threefold level has a split-off energy of 3.6 meV. That doesn't count as a value, since unrelated levels can fit so small an energy by chance.", "Without the coupling, the conduction edge isn't a threefold level that lies clear of the other bands, so it gets no split-off energy.", "Spins at the valence edge: the band's two branches lie within 1 meV of each other. Near the zone-boundary point k = (0.5, 0, −0.5) they have no splitting that is linear in k, or one with a coefficient under 0.05 eV Å. The fit gives about 0.005, which is too small to be resolved here.", "Spins at the conduction edge: the band's two branches lie within 1 meV of each other. Near the zone-boundary point k = (0.5, 0, −0.5) they have no splitting that is linear in k, or one with a coefficient under 0.05 eV Å.", "The remaining notes are on the crystal's structure and ground state.", "Its volume ends 7% smaller than in the measured structure from which it began. The calculation leaves out thermal and zero-point expansion."]}, "run_times": {"this_property": ["r²SCAN single point, 2 runs (56 atoms): 7 s (24 k-points) and 32 s (90 k-points) on 16 vCPUs.", "r²SCAN single point with band energies, 2 runs (56 atoms, 24 k-points): 19 s (bands at 40 k-points) and 50 s (bands at 77 k-points) on 16 vCPUs.", "r²SCAN+SOC single point with band energies (56 atoms, 24 k-points, with a search for the band edges over many further k-points): 2.8 min on 16 vCPUs (Intel Xeon).", "Together these used 73 vCPU-minutes."]}}